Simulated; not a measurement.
{"formula": "SnTe", "space_group": "Fm-3m", "property": "relaxed structure and ground state", "method": {"name": "rev-vdW-DF2", "program": "VASP 6.6.1", "in_general": "The crystal is relaxed with density functional theory in VASP, a plane-wave PAW code, using rev-vdW-DF2, a nonlocal van der Waals functional, with spin. DFT starts from a learned potential's guess (PET-MAD or PET-OMat) where that lies near the starting structure, and from the starting structure too where the guess goes far. A few collinear magnetic orders are tried wherever a moment survives, and the relaxation keeps the starting symmetry unless such an order lowers it. All this is at 0 K, for perfectly ordered crystals, without zero-point energy, spin–orbit coupling or a Hubbard U. VASP gives the energies, forces and stresses, and our own optimiser moves the atoms and the cell, with the stress corrected for the finite cutoff."}, "structure": {"cell": {"a": 6.375}, "sites": [["Sn", "4a", 0, 0, 0], ["Te", "4b", 0.5, 0.5, 0.5]], "relaxed_in": "rev-vdW-DF2", "starting_structure": "a measured one from the Crystallography Open Database", "before_relaxation": {"space_group": "Fm-3m", "cell": {"a": 6.32}, "sites": [["Sn", "4a", 0, 0, 0], ["Te", "4b", 0.5, 0.5, 0.5]]}}, "values": {"volume_Å3_per_atom": 32.39, "density_g_per_cm3": 6.31, "formation_energy_eV_per_atom": -0.308, "band_gap_eV": 0.0, "magnetic_order": "none"}, "measured": ["Measured at an unlisted temperature: a = 6.320 Å (Russian Journal of Inorganic Chemistry 31, 729, 1986; COD 4031692). The relaxed volume is 2.6% larger."], "notes_on_the_results": {"notes": ["Relaxed SnTe: space group Fm-3m, 2 atoms in the primitive cell, 32.39 Å³ per atom, 6.31 g/cm³", "Neighbours: Sn has 6 Te at 3.19 Å [SnTe₆ octahedron]. Te has 6 Sn at 3.19 Å.", "Formation energy: −0.308 eV per atom, from grey Sn (space group Fd-3m) and trigonal Te (space group P3_121).", "Magnetism: no moments survive from a start with parallel spins.", "Band gap (rev-vdW-DF2): none, or under 0.05 eV, as the valence and conduction bands touch or nearly do. They are at most 0.03 eV apart, and the search goes no further. The density of states at the Fermi level, averaged over about 0.1 eV, is under 0.02 per eV per atom."]}, "run_times": {"this_calculation": ["VASP, rev-vdW-DF2 single point, 2 runs (2 atoms): 12 s (4×4×4 k-mesh, spin-polarised, light settings) and 14 s (7×7×7 k-mesh) on 16 vCPUs (AMD EPYC).", "The learned potential PET-OMat, finite-difference Hessian to precondition DFT's relaxation (2 atoms): 8 s on 4 vCPUs (AMD EPYC).", "VASP, rev-vdW-DF2 relaxation (2 atoms, 9×9×9 k-mesh, 2 steps): 31 s on 16 vCPUs (AMD EPYC).", "VASP, rev-vdW-DF2 single point with band energies (2 atoms, 7×7×7 k-mesh, bands at 259 k-points): 49 s on 16 vCPUs (AMD EPYC).", "Together these used 29 vCPU-minutes."]}}